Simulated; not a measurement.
{"material": "amorphous Be₀.₉Ta₀.₁O₁.₁₅ on 4H-SiC", "family": "amorphous insulators on GaN and silicon carbide", "design": {"channel": "4H-SiC", "host": "Be", "guest": "Ta", "share": 0.1, "nitrogen": 0}, "what": "one periodic stack of amorphous Be₀.₉Ta₀.₁O₁.₁₅ and 4H-SiC(0001), with two interfaces", "formula": "Be54Ta6C120H24O81Si120", "method": "Quenched from the melt with the learned potential PET-MAD, and partly relaxed in r²SCAN with the channel's inner planes held. The barriers use this stack's line-up, HSE06 edges for the channel, and dielectric-dependent PBE0 edges for the vibrating glass. The channel is two mirrored halves, whose backs are capped with hydrogen and face each other across a gap.", "check_against_measurements": {"summary": "Barriers for holes were compared with 18 photoemission values from three groups, mostly of simple oxides on GaN. A change of insulator within one group's values was 0.63 eV off, against 1.03 eV for predicting no change, but among the metal oxides alone it was hardly better than predicting no change. Barriers for electrons failed the same check (1.6 eV off, no better than no change), and oxynitrides, the interface's own dipole and the other properties are unchecked.", "properties": {"barrier for holes": {"bar": "missed, with an error in a change of 0.63 eV, where 0.5 was allowed and predicting no change gives 1.03", "least_change_taken_as_resolved": "0.65 eV"}}, "failed": {"barrier for electrons": "an error in a change of 1.63 eV, against a bar of 0.50 and 1.60 for predicting no change"}}, "known_limit": "Against 12 measured cases on GaN and SiC, ten of this method's conduction edges were within about 0.8 eV, as often high as low. MgO's was about 3 eV too low, and that of an oxide of Al and Ti 1.5 eV too high. So a change in the barrier for electrons between insulators was no better than predicting none.", "caveats": ["By our own rule, a cell is partly crystallised if its cations' strongest Bragg peak is over half a perfect crystal's. Glassy ones have 0.15 to 0.4 of it, and some lie between.", "The hybrid's gaps of these glasses can miss those of real films by about 2 eV either way. Silica's is 9.9 eV against a measured 8.9 (Afanas'ev and Stesmans, 2000), and MgO's barriers on GaN are 2.3 eV for holes and 0.1 for electrons, against a measured 1.2 and 2.8 (Supardan and colleagues, 2019)."], "quench_ps": 14.7, "partly_crystallised": false, "strongest_bragg_peak_of_the_cations": 0.173, "barriers_ev": {"electrons": 1.718, "holes": 2.73}, "r2scan_gap_at_one_k_point_ev": 2.926, "largest_force_left_ev_angstrom": 0.122, "structure_from_learned_potential": {"lattice_angstrom": [[9.228, 5.328, 0.0], [-9.228, 5.328, 0.0], [0.0, 0.0, 43.98]], "sites_fractional": [["Si", 0.9995, 0.4984, 0.6227], ["Si", 0.1661, 0.8358, 0.623], ["Si", 0.0067, 0.0033, 0.6229], ["Si", 0.1684, 0.3347, 0.621], ["Si", 0.3337, 0.6746, 0.6259], ["Si", 0.3352, 0.1718, 0.6207], ["Si", 0.5065, 0.5067, 0.6217], ["Si", 0.6717, 0.8374, 0.626], ["Si", 0.4995, 0.0049, 0.6235], ["Si", 0.6612, 0.3334, 0.6243], ["Si", 0.8362, 0.6673, 0.6229], ["Si", 0.8367, 0.1681, 0.6248], ["C", 0.1664, 0.6679, 0.6095], ["C", 0.3339, 0.0025, 0.6082], ["C", 0.1685, 0.1692, 0.6072], ["C", 0.3359, 0.5067, 0.6104], ["C", 0.5028, 0.8374, 0.6108], ["C", 0.5011, 0.3377, 0.6074], ["C", 0.6722, 0.6733, 0.6087], ["C", 0.8373, 0.0029, 0.6104], ["C", 0.669, 0.1691, 0.6105], ["C", 0.8319, 0.498, 0.6094], ["C", 0.0003, 0.8349, 0.6085], ["C", 0.0003, 0.3337, 0.6083], ["Si", 0.1668, 0.6668, 0.5663], ["Si", 0.3334, 0.0001, 0.5657], ["Si", 0.1667, 0.1667, 0.565], ["Si", 0.3338, 0.5019, 0.5664], ["Si", 0.5005, 0.8338, 0.5669], ["Si", 0.5005, 0.3342, 0.5653], ["Si", 0.668, 0.6685, 0.566], ["Si", 0.8337, 0.0003, 0.5666], ["Si", 0.6672, 0.1671, 0.5666], ["Si", 0.8326, 0.4992, 0.5662], ["Si", 0.9997, 0.8335, 0.5658], ["Si", 0.9995, 0.333, 0.5657], ["C", 0.1667, 0.5, 0.5517], ["C", 0.3333, 0.8333, 0.5517], ["C", 0.1667, 1.0, 0.5517], ["C", 0.3333, 0.3333, 0.5517], ["C", 0.5, 0.6667, 0.5517], ["C", 0.5, 0.1667, 0.5517], ["C", 0.6667, 0.5, 0.5517], ["C", 0.8333, 0.8333, 0.5517], ["C", 0.6667, 1.0, 0.5517], ["C", 0.8333, 0.3333, 0.5517], ["C", 0.0, 0.6667, 0.5517], ["C", 0.0, 0.1667, 0.5517], ["Si", 0.1667, 0.5, 0.5086], ["Si", 0.3333, 0.8333, 0.5086], ["Si", 0.1667, 1.0, 0.5086], ["Si", 0.3333, 0.3333, 0.5086], ["Si", 0.5, 0.6667, 0.5086], ["Si", 0.5, 0.1667, 0.5086], ["Si", 0.6667, 0.5, 0.5086], ["Si", 0.8333, 0.8333, 0.5086], ["Si", 0.6667, 1.0, 0.5086], ["Si", 0.8333, 0.3333, 0.5086], ["Si", 0.0, 0.6667, 0.5086], ["Si", 0.0, 0.1667, 0.5086], ["C", 0.1667, 0.6667, 0.4943], ["C", 0.3333, 0.0, 0.4943], ["C", 0.1667, 0.1667, 0.4943], ["C", 0.3333, 0.5, 0.4943], ["C", 0.5, 0.8333, 0.4943], ["C", 0.5, 0.3333, 0.4943], ["C", 0.6667, 0.6667, 0.4943], ["C", 0.8333, 0.0, 0.4943], ["C", 0.6667, 0.1667, 0.4943], ["C", 0.8333, 0.5, 0.4943], ["C", 0.0, 0.8333, 0.4943], ["C", 0.0, 0.3333, 0.4943], ["Si", 0.1667, 0.6667, 0.4513], ["Si", 0.3333, 0.0, 0.4513], ["Si", 0.1667, 0.1667, 0.4513], ["Si", 0.3333, 0.5, 0.4513], ["Si", 0.5, 0.8333, 0.4513], ["Si", 0.5, 0.3333, 0.4513], ["Si", 0.6667, 0.6667, 0.4513], ["Si", 0.8333, 0.0, 0.4513], ["Si", 0.6667, 0.1667, 0.4513], ["Si", 0.8333, 0.5, 0.4513], ["Si", 0.0, 0.8333, 0.4513], ["Si", 0.0, 0.3333, 0.4513], ["C", 1.0, 0.5, 0.4372], ["C", 0.1667, 0.8333, 0.4372], ["C", 0.0, 0.0, 0.4372], ["C", 0.1667, 0.3333, 0.4372], ["C", 0.3333, 0.6667, 0.4372], ["C", 0.3333, 0.1667, 0.4372], ["C", 0.5, 0.5, 0.4372], ["C", 0.6667, 0.8333, 0.4372], ["C", 0.5, 1.0, 0.4372], ["C", 0.6667, 0.3333, 0.4372], ["C", 0.8333, 0.6667, 0.4372], ["C", 0.8333, 0.1667, 0.4372], ["Si", 1.0, 0.5, 0.3941], ["Si", 0.1667, 0.8333, 0.3941], ["Si", 0.0, 0.0, 0.3941], ["Si", 0.1667, 0.3333, 0.3941], ["Si", 0.3333, 0.6667, 0.3941], ["Si", 0.3333, 0.1667, 0.3941], ["Si", 0.5, 0.5, 0.3941], ["Si", 0.6667, 0.8333, 0.3941], ["Si", 0.5, 1.0, 0.3941], ["Si", 0.6667, 0.3333, 0.3941], ["Si", 0.8333, 0.6667, 0.3941], ["Si", 0.8333, 0.1667, 0.3941], ["C", 0.1667, 0.6667, 0.3798], ["C", 0.3333, 0.0, 0.3798], ["C", 0.1667, 0.1667, 0.3798], ["C", 0.3333, 0.5, 0.3798], ["C", 0.5, 0.8333, 0.3798], ["C", 0.5, 0.3333, 0.3798], ["C", 0.6667, 0.6667, 0.3798], ["C", 0.8333, 0.0, 0.3798], ["C", 0.6667, 0.1667, 0.3798], ["C", 0.8333, 0.5, 0.3798], ["C", 0.0, 0.8333, 0.3798], ["C", 0.0, 0.3333, 0.3798], ["H", 0.1667, 0.6667, 0.3554], ["H", 0.3333, 0.0, 0.3554], ["H", 0.1667, 0.1667, 0.3554], ["H", 0.3333, 0.5, 0.3554], ["H", 0.5, 0.8333, 0.3554], ["H", 0.5, 0.3333, 0.3554], ["H", 0.6667, 0.6667, 0.3554], ["H", 0.8333, 0.0, 0.3554], ["H", 0.6667, 0.1667, 0.3554], ["H", 0.8333, 0.5, 0.3554], ["H", 0.0, 0.8333, 0.3554], ["H", 0.0, 0.3333, 0.3554], ["Si", 0.0086, 0.5083, 0.0012], ["Si", 0.172, 0.8429, 0.9983], ["Si", 0.9974, 0.9985, 0.9986], ["Si", 0.1654, 0.3324, 0.0008], ["Si", 0.3368, 0.6725, 0.0014], ["Si", 0.3311, 0.168, 0.9995], ["Si", 0.5055, 0.5057, 0.0008], ["Si", 0.667, 0.8345, 0.001], ["Si", 0.5051, 0.9994, 0.998], ["Si", 0.6707, 0.34, 0.9979], ["Si", 0.839, 0.6739, 0.002], ["Si", 0.8372, 0.1759, 0.9999], ["C", 0.171, 0.6754, 0.0145], ["C", 0.3395, 0.0054, 0.0129], ["C", 0.165, 0.1656, 0.0143], ["C", 0.3351, 0.5021, 0.0138], ["C", 0.5025, 0.836, 0.0153], ["C", 0.501, 0.3348, 0.0132], ["C", 0.6703, 0.6705, 0.0158], ["C", 0.8342, 0.0052, 0.0133], ["C", 0.6676, 0.1713, 0.0125], ["C", 0.8372, 0.5035, 0.0138], ["C", 0.0049, 0.838, 0.0146], ["C", 0.0033, 0.3389, 0.0151], ["Si", 0.1672, 0.6688, 0.0573], ["Si", 0.3346, 0.0009, 0.0565], ["Si", 0.1661, 0.1659, 0.0571], ["Si", 0.3337, 0.5002, 0.0572], ["Si", 0.5004, 0.8341, 0.0576], ["Si", 0.5001, 0.333, 0.0568], ["Si", 0.6671, 0.6674, 0.0579], ["Si", 0.8337, 0.0011, 0.0568], ["Si", 0.6662, 0.1674, 0.0564], ["Si", 0.8338, 0.5001, 0.0571], ["Si", 0.0013, 0.8344, 0.0572], ["Si", 0.0005, 0.3341, 0.0576], ["C", 0.1667, 0.5, 0.0714], ["C", 0.3333, 0.8333, 0.0714], ["C", 0.1667, 1.0, 0.0714], ["C", 0.3333, 0.3333, 0.0714], ["C", 0.5, 0.6667, 0.0714], ["C", 0.5, 0.1667, 0.0714], ["C", 0.6667, 0.5, 0.0714], ["C", 0.8333, 0.8333, 0.0714], ["C", 0.6667, 1.0, 0.0714], ["C", 0.8333, 0.3333, 0.0714], ["C", 0.0, 0.6667, 0.0714], ["C", 0.0, 0.1667, 0.0714], ["Si", 0.1667, 0.5, 0.1145], ["Si", 0.3333, 0.8333, 0.1145], ["Si", 0.1667, 1.0, 0.1145], ["Si", 0.3333, 0.3333, 0.1145], ["Si", 0.5, 0.6667, 0.1145], ["Si", 0.5, 0.1667, 0.1145], ["Si", 0.6667, 0.5, 0.1145], ["Si", 0.8333, 0.8333, 0.1145], ["Si", 0.6667, 1.0, 0.1145], ["Si", 0.8333, 0.3333, 0.1145], ["Si", 0.0, 0.6667, 0.1145], ["Si", 0.0, 0.1667, 0.1145], ["C", 0.1667, 0.6667, 0.1288], ["C", 0.3333, 0.0, 0.1288], ["C", 0.1667, 0.1667, 0.1288], ["C", 0.3333, 0.5, 0.1288], ["C", 0.5, 0.8333, 0.1288], ["C", 0.5, 0.3333, 0.1288], ["C", 0.6667, 0.6667, 0.1288], ["C", 0.8333, 0.0, 0.1288], ["C", 0.6667, 0.1667, 0.1288], ["C", 0.8333, 0.5, 0.1288], ["C", 0.0, 0.8333, 0.1288], ["C", 0.0, 0.3333, 0.1288], ["Si", 0.1667, 0.6667, 0.1718], ["Si", 0.3333, 0.0, 0.1718], ["Si", 0.1667, 0.1667, 0.1718], ["Si", 0.3333, 0.5, 0.1718], ["Si", 0.5, 0.8333, 0.1718], ["Si", 0.5, 0.3333, 0.1718], ["Si", 0.6667, 0.6667, 0.1718], ["Si", 0.8333, 0.0, 0.1718], ["Si", 0.6667, 0.1667, 0.1718], ["Si", 0.8333, 0.5, 0.1718], ["Si", 0.0, 0.8333, 0.1718], ["Si", 0.0, 0.3333, 0.1718], ["C", 1.0, 0.5, 0.1859], ["C", 0.1667, 0.8333, 0.1859], ["C", 0.0, 0.0, 0.1859], ["C", 0.1667, 0.3333, 0.1859], ["C", 0.3333, 0.6667, 0.1859], ["C", 0.3333, 0.1667, 0.1859], ["C", 0.5, 0.5, 0.1859], ["C", 0.6667, 0.8333, 0.1859], ["C", 0.5, 1.0, 0.1859], ["C", 0.6667, 0.3333, 0.1859], ["C", 0.8333, 0.6667, 0.1859], ["C", 0.8333, 0.1667, 0.1859], ["Si", 1.0, 0.5, 0.229], ["Si", 0.1667, 0.8333, 0.229], ["Si", 0.0, 0.0, 0.229], ["Si", 0.1667, 0.3333, 0.229], ["Si", 0.3333, 0.6667, 0.229], ["Si", 0.3333, 0.1667, 0.229], ["Si", 0.5, 0.5, 0.229], ["Si", 0.6667, 0.8333, 0.229], ["Si", 0.5, 1.0, 0.229], ["Si", 0.6667, 0.3333, 0.229], ["Si", 0.8333, 0.6667, 0.229], ["Si", 0.8333, 0.1667, 0.229], ["C", 0.1667, 0.6667, 0.2433], ["C", 0.3333, 0.0, 0.2433], ["C", 0.1667, 0.1667, 0.2433], ["C", 0.3333, 0.5, 0.2433], ["C", 0.5, 0.8333, 0.2433], ["C", 0.5, 0.3333, 0.2433], ["C", 0.6667, 0.6667, 0.2433], ["C", 0.8333, 0.0, 0.2433], ["C", 0.6667, 0.1667, 0.2433], ["C", 0.8333, 0.5, 0.2433], ["C", 0.0, 0.8333, 0.2433], ["C", 0.0, 0.3333, 0.2433], ["H", 0.1667, 0.6667, 0.2677], ["H", 0.3333, 0.0, 0.2677], ["H", 0.1667, 0.1667, 0.2677], ["H", 0.3333, 0.5, 0.2677], ["H", 0.5, 0.8333, 0.2677], ["H", 0.5, 0.3333, 0.2677], ["H", 0.6667, 0.6667, 0.2677], ["H", 0.8333, 0.0, 0.2677], ["H", 0.6667, 0.1667, 0.2677], ["H", 0.8333, 0.5, 0.2677], ["H", 0.0, 0.8333, 0.2677], ["H", 0.0, 0.3333, 0.2677], ["O", 0.4577, 0.6054, 0.7677], ["Be", 0.723, 0.5561, 0.8171], ["Ta", 0.9702, 0.3453, 0.9326], ["O", 0.3037, 0.1616, 0.9613], ["Be", 0.8729, 0.8259, 0.9466], ["O", 0.979, 0.9715, 0.9621], ["Be", 0.6878, 0.5305, 0.9538], ["O", 0.2066, 0.8424, 0.754], ["O", 0.6637, 0.518, 0.9181], ["Be", 0.1418, 0.9489, 0.8226], ["O", 0.0385, 0.5192, 0.9638], ["Be", 0.8697, 0.1453, 0.6981], ["O", 0.335, 0.7499, 0.7884], ["O", 0.3931, 0.0027, 0.8609], ["O", 0.0427, 0.0163, 0.6603], ["O", 0.6239, 0.3184, 0.6608], ["Be", 0.1618, 0.3281, 0.7195], ["O", 0.8372, 0.8654, 0.7644], ["O", 0.3613, 0.3185, 0.863], ["Be", 0.1962, 0.748, 0.7828], ["O", 0.2725, 0.716, 0.8515], ["Be", 0.2319, 0.308, 0.8449], ["Be", 0.3834, 0.274, 0.7094], ["O", 0.0787, 0.6556, 0.8906], ["O", 0.3749, 0.8282, 0.7113], ["Be", 0.7114, 0.1465, 0.8199], ["Be", 0.4814, 0.1703, 0.6741], ["Be", 0.9756, 0.3205, 0.8384], ["Ta", 0.6619, 0.5384, 0.6901], ["Be", 0.8124, 0.9238, 0.8975], ["O", 0.4947, 0.2259, 0.835], ["O", 0.5156, 0.9785, 0.9614], ["Be", 0.4734, 0.7566, 0.7741], ["Be", 0.8685, 0.878, 0.8007], ["O", 0.8533, 0.7222, 0.8144], ["Be", 0.7895, 0.9761, 0.7534], ["O", 0.5591, 0.4981, 0.8155], ["Be", 0.0754, 0.8988, 0.6769], ["Ta", 0.5258, 0.8328, 0.9332], ["O", 0.3315, 0.1789, 0.6581], ["O", 0.2364, 0.5256, 0.7217], ["Be", 0.9313, 0.7405, 0.8471], ["O", 0.0452, 0.0054, 0.8077], ["O", 0.8607, 0.1836, 0.6623], ["O", 0.0586, 0.6583, 0.7999], ["O", 0.4473, 0.1717, 0.7088], ["Be", 0.8296, 0.754, 0.7424], ["O", 0.8427, 0.6547, 0.66], ["O", 0.533, 0.5232, 0.6582], ["Be", 0.3609, 0.9067, 0.7381], ["Be", 0.1268, 0.5924, 0.8624], ["Be", 0.0561, 0.4718, 0.7264], ["O", 0.0825, 0.6307, 0.7095], ["Be", 0.2525, 0.6645, 0.7032], ["Be", 0.7195, 0.3417, 0.782], ["O", 0.5667, 0.2531, 0.9027], ["Be", 0.623, 0.8901, 0.8095], ["Be", 0.1826, 0.1811, 0.6702], ["Be", 0.5048, 0.5084, 0.9279], ["O", 0.9974, 0.4764, 0.6603], ["Be", 0.2426, 0.0085, 0.9435], ["O", 0.735, 0.7219, 0.711], ["Be", 0.5863, 0.0436, 0.7785], ["O", 0.9035, 0.6614, 0.7513], ["O", 0.9802, 0.4744, 0.8509], ["O", 0.3333, 0.7031, 0.663], ["O", 0.6551, 0.8221, 0.964], ["Be", 0.8353, 0.0375, 0.8445], ["O", 0.3584, 0.8243, 0.9119], ["O", 0.734, 0.2049, 0.7865], ["O", 0.6745, 0.932, 0.9068], ["Ta", 0.2387, 0.8429, 0.8833], ["O", 0.9409, 0.1486, 0.7681], ["O", 0.9316, 0.4132, 0.7499], ["Be", 0.7349, 0.8619, 0.6955], ["O", 0.0078, 0.3728, 0.8039], ["O", 0.9927, 0.2148, 0.9111], ["O", 0.828, 0.6765, 0.9646], ["O", 0.6845, 0.3754, 0.9608], ["O", 0.0938, 0.8586, 0.8526], ["O", 0.6822, 0.8461, 0.6626], ["O", 0.7767, 0.9342, 0.8184], ["Be", 0.2613, 0.2779, 0.947], ["O", 0.4825, 0.0148, 0.6612], ["Be", 0.4448, 0.3418, 0.8266], ["O", 0.468, 0.6356, 0.9173], ["O", 0.9122, 0.0149, 0.8714], ["Be", 0.9144, 0.5243, 0.8799], ["O", 0.8355, 0.6149, 0.8698], ["O", 0.1568, 0.3186, 0.9638], ["O", 0.8506, 0.213, 0.9632], ["O", 0.3451, 0.3732, 0.9205], ["O", 0.1826, 0.8653, 0.9613], ["O", 0.6574, 0.3455, 0.7513], ["O", 0.8535, 0.4041, 0.9099], ["Be", 0.8194, 0.4623, 0.7387], ["Be", 0.3671, 0.7346, 0.8222], ["Be", 0.1536, 0.0516, 0.7241], ["O", 0.2867, 0.9917, 0.8069], ["O", 0.8323, 0.8031, 0.9125], ["Be", 0.1917, 0.6064, 0.9467], ["O", 0.5092, 0.7273, 0.8188], ["O", 0.8007, 0.4752, 0.803], ["O", 0.1568, 0.8381, 0.6596], ["O", 0.2724, 0.2945, 0.8116], ["Be", 0.9137, 0.2911, 0.7752], ["O", 0.5327, 0.5122, 0.9643], ["Ta", 0.1239, 0.1798, 0.7821], ["Be", 0.4042, 0.8622, 0.6776], ["O", 0.2068, 0.0881, 0.7577], ["O", 0.009, 0.3013, 0.7067], ["O", 0.0957, 0.2959, 0.856], ["Be", 0.0656, 0.7577, 0.7313], ["Be", 0.5074, 0.5981, 0.8011], ["Ta", 0.414, 0.1832, 0.8783], ["O", 0.5558, 0.009, 0.8159], ["Be", 0.5365, 0.2018, 0.7384], ["Be", 0.3122, 0.4983, 0.9153], ["Be", 0.0075, 0.1746, 0.8792], ["Be", 0.6922, 0.3758, 0.922], ["Be", 0.3259, 0.5065, 0.7489], ["O", 0.6173, 0.9151, 0.7697], ["O", 0.2193, 0.3414, 0.7538], ["O", 0.1521, 0.3131, 0.6582], ["Be", 0.9755, 0.4986, 0.8129], ["O", 0.3349, 0.6801, 0.9642], ["O", 0.8227, 0.177, 0.8437], ["O", 0.498, 0.4317, 0.7136], ["O", 0.2618, 0.0234, 0.9065], ["O", 0.2084, 0.2044, 0.7061], ["Be", 0.9542, 0.562, 0.685], ["O", 0.4609, 0.0519, 0.7577], ["O", 0.8063, 0.4903, 0.7035], ["O", 0.7939, 0.0021, 0.7155], ["Be", 0.916, 0.6448, 0.7879], ["Be", 0.2867, 0.0036, 0.772], ["Be", 0.7759, 0.6512, 0.8987], ["O", 0.1699, 0.5021, 0.9195], ["Be", 0.0153, 0.3342, 0.6712], ["Be", 0.4339, 0.052, 0.8258], ["O", 0.0714, 0.8961, 0.7118]]}, "structure_after_r2scan": {"lattice_angstrom": [[9.228, 5.328, 0.0], [-9.228, 5.328, 0.0], [0.0, 0.0, 43.98]], "sites_fractional": [["Si", 0.9971, 0.494, 0.6226], ["Si", 0.1629, 0.831, 0.6228], ["Si", 0.0029, 0.9983, 0.6224], ["Si", 0.1659, 0.3303, 0.6209], ["Si", 0.3304, 0.6691, 0.6255], ["Si", 0.3326, 0.168, 0.6206], ["Si", 0.5037, 0.5025, 0.6216], ["Si", 0.6682, 0.8324, 0.6256], ["Si", 0.4962, 0.9994, 0.6232], ["Si", 0.6579, 0.3283, 0.6241], ["Si", 0.8321, 0.6631, 0.6229], ["Si", 0.8331, 0.1629, 0.6243], ["C", 0.1637, 0.6637, 0.6094], ["C", 0.3313, 0.9988, 0.6082], ["C", 0.1659, 0.1652, 0.6071], ["C", 0.3333, 0.5022, 0.6104], ["C", 0.4999, 0.833, 0.6106], ["C", 0.4986, 0.334, 0.6074], ["C", 0.6687, 0.669, 0.6084], ["C", 0.8342, 0.9984, 0.6101], ["C", 0.6661, 0.1647, 0.6103], ["C", 0.8296, 0.4943, 0.6097], ["C", 0.9973, 0.8305, 0.6083], ["C", 0.998, 0.3298, 0.6082], ["Si", 0.1662, 0.666, 0.5662], ["Si", 0.3328, 0.9995, 0.5657], ["Si", 0.1663, 0.1661, 0.565], ["Si", 0.3334, 0.5011, 0.5663], ["Si", 0.5, 0.833, 0.5668], ["Si", 0.5001, 0.3336, 0.5653], ["Si", 0.6675, 0.6678, 0.566], ["Si", 0.8333, 0.9994, 0.5665], ["Si", 0.6668, 0.1664, 0.5665], ["Si", 0.8322, 0.4985, 0.5663], ["Si", 0.9991, 0.8327, 0.5657], ["Si", 0.9991, 0.3324, 0.5656], ["C", 0.1667, 0.5, 0.5517], ["C", 0.3333, 0.8333, 0.5517], ["C", 0.1667, 1.0, 0.5517], ["C", 0.3333, 0.3333, 0.5517], ["C", 0.5, 0.6667, 0.5517], ["C", 0.5, 0.1667, 0.5517], ["C", 0.6667, 0.5, 0.5517], ["C", 0.8333, 0.8333, 0.5517], ["C", 0.6667, 1.0, 0.5517], ["C", 0.8333, 0.3333, 0.5517], ["C", 0.0, 0.6667, 0.5517], ["C", 0.0, 0.1667, 0.5517], ["Si", 0.1667, 0.5, 0.5086], ["Si", 0.3333, 0.8333, 0.5086], ["Si", 0.1667, 1.0, 0.5086], ["Si", 0.3333, 0.3333, 0.5086], ["Si", 0.5, 0.6667, 0.5086], ["Si", 0.5, 0.1667, 0.5086], ["Si", 0.6667, 0.5, 0.5086], ["Si", 0.8333, 0.8333, 0.5086], ["Si", 0.6667, 1.0, 0.5086], ["Si", 0.8333, 0.3333, 0.5086], ["Si", 0.0, 0.6667, 0.5086], ["Si", 0.0, 0.1667, 0.5086], ["C", 0.1667, 0.6667, 0.4943], ["C", 0.3333, 0.0, 0.4943], ["C", 0.1667, 0.1667, 0.4943], ["C", 0.3333, 0.5, 0.4943], ["C", 0.5, 0.8333, 0.4943], ["C", 0.5, 0.3333, 0.4943], ["C", 0.6667, 0.6667, 0.4943], ["C", 0.8333, 0.0, 0.4943], ["C", 0.6667, 0.1667, 0.4943], ["C", 0.8333, 0.5, 0.4943], ["C", 0.0, 0.8333, 0.4943], ["C", 0.0, 0.3333, 0.4943], ["Si", 0.1667, 0.6667, 0.4513], ["Si", 0.3333, 0.0, 0.4513], ["Si", 0.1667, 0.1667, 0.4513], ["Si", 0.3333, 0.5, 0.4513], ["Si", 0.5, 0.8333, 0.4513], ["Si", 0.5, 0.3333, 0.4513], ["Si", 0.6667, 0.6667, 0.4513], ["Si", 0.8333, 0.0, 0.4513], ["Si", 0.6667, 0.1667, 0.4513], ["Si", 0.8333, 0.5, 0.4513], ["Si", 0.0, 0.8333, 0.4513], ["Si", 0.0, 0.3333, 0.4513], ["C", 1.0, 0.5, 0.4372], ["C", 0.1667, 0.8333, 0.4372], ["C", 0.0, 0.0, 0.4372], ["C", 0.1667, 0.3333, 0.4372], ["C", 0.3333, 0.6667, 0.4372], ["C", 0.3333, 0.1667, 0.4372], ["C", 0.5, 0.5, 0.4372], ["C", 0.6667, 0.8333, 0.4372], ["C", 0.5, 1.0, 0.4372], ["C", 0.6667, 0.3333, 0.4372], ["C", 0.8333, 0.6667, 0.4372], ["C", 0.8333, 0.1667, 0.4372], ["Si", 1.0, 0.5, 0.3941], ["Si", 0.1667, 0.8333, 0.3941], ["Si", 0.0, 0.0, 0.3941], ["Si", 0.1667, 0.3333, 0.3941], ["Si", 0.3333, 0.6667, 0.3941], ["Si", 0.3333, 0.1667, 0.3941], ["Si", 0.5, 0.5, 0.3941], ["Si", 0.6667, 0.8333, 0.3941], ["Si", 0.5, 1.0, 0.3941], ["Si", 0.6667, 0.3333, 0.3941], ["Si", 0.8333, 0.6667, 0.3941], ["Si", 0.8333, 0.1667, 0.3941], ["C", 0.1667, 0.6667, 0.3798], ["C", 0.3333, 0.0, 0.3798], ["C", 0.1667, 0.1667, 0.3798], ["C", 0.3333, 0.5, 0.3798], ["C", 0.5, 0.8333, 0.3798], ["C", 0.5, 0.3333, 0.3798], ["C", 0.6667, 0.6667, 0.3798], ["C", 0.8333, 0.0, 0.3798], ["C", 0.6667, 0.1667, 0.3798], ["C", 0.8333, 0.5, 0.3798], ["C", 0.0, 0.8333, 0.3798], ["C", 0.0, 0.3333, 0.3798], ["H", 0.1667, 0.6667, 0.3554], ["H", 0.3333, 0.0, 0.3554], ["H", 0.1667, 0.1667, 0.3554], ["H", 0.3333, 0.5, 0.3554], ["H", 0.5, 0.8333, 0.3554], ["H", 0.5, 0.3333, 0.3554], ["H", 0.6667, 0.6667, 0.3554], ["H", 0.8333, 0.0, 0.3554], ["H", 0.6667, 0.1667, 0.3554], ["H", 0.8333, 0.5, 0.3554], ["H", 0.0, 0.8333, 0.3554], ["H", 0.0, 0.3333, 0.3554], ["Si", 0.0058, 0.5041, 0.0013], ["Si", 0.1693, 0.839, 0.9984], ["Si", 0.9943, 0.9944, 0.9985], ["Si", 0.1634, 0.3292, 0.0009], ["Si", 0.334, 0.6687, 0.0015], ["Si", 0.3288, 0.1646, 0.9995], ["Si", 0.5034, 0.5024, 0.001], ["Si", 0.6639, 0.8311, 0.0012], ["Si", 0.5024, 0.9959, 0.9981], ["Si", 0.668, 0.3359, 0.9982], ["Si", 0.8363, 0.67, 0.0021], ["Si", 0.8349, 0.1722, 0.0001], ["C", 0.1684, 0.6718, 0.0145], ["C", 0.3374, 0.0023, 0.0129], ["C", 0.1629, 0.1624, 0.0142], ["C", 0.3332, 0.4992, 0.0137], ["C", 0.4998, 0.8328, 0.0153], ["C", 0.4988, 0.3316, 0.0133], ["C", 0.6684, 0.6678, 0.0158], ["C", 0.8319, 0.0021, 0.0133], ["C", 0.6655, 0.1678, 0.0126], ["C", 0.8352, 0.5003, 0.0138], ["C", 0.0025, 0.8346, 0.0146], ["C", 0.0014, 0.3356, 0.0151], ["Si", 0.1668, 0.6682, 0.0573], ["Si", 0.3343, 0.0004, 0.0565], ["Si", 0.1655, 0.1651, 0.057], ["Si", 0.3334, 0.4997, 0.0571], ["Si", 0.4999, 0.8335, 0.0576], ["Si", 0.4996, 0.3322, 0.0568], ["Si", 0.6668, 0.667, 0.0579], ["Si", 0.8333, 0.0005, 0.0568], ["Si", 0.6658, 0.1667, 0.0565], ["Si", 0.8336, 0.4996, 0.0571], ["Si", 0.0009, 0.8337, 0.0572], ["Si", 0.0002, 0.3335, 0.0576], ["C", 0.1667, 0.5, 0.0714], ["C", 0.3333, 0.8333, 0.0714], ["C", 0.1667, 1.0, 0.0714], ["C", 0.3333, 0.3333, 0.0714], ["C", 0.5, 0.6667, 0.0714], ["C", 0.5, 0.1667, 0.0714], ["C", 0.6667, 0.5, 0.0714], ["C", 0.8333, 0.8333, 0.0714], ["C", 0.6667, 1.0, 0.0714], ["C", 0.8333, 0.3333, 0.0714], ["C", 0.0, 0.6667, 0.0714], ["C", 0.0, 0.1667, 0.0714], ["Si", 0.1667, 0.5, 0.1145], ["Si", 0.3333, 0.8333, 0.1145], ["Si", 0.1667, 1.0, 0.1145], ["Si", 0.3333, 0.3333, 0.1145], ["Si", 0.5, 0.6667, 0.1145], ["Si", 0.5, 0.1667, 0.1145], ["Si", 0.6667, 0.5, 0.1145], ["Si", 0.8333, 0.8333, 0.1145], ["Si", 0.6667, 1.0, 0.1145], ["Si", 0.8333, 0.3333, 0.1145], ["Si", 0.0, 0.6667, 0.1145], ["Si", 0.0, 0.1667, 0.1145], ["C", 0.1667, 0.6667, 0.1288], ["C", 0.3333, 0.0, 0.1288], ["C", 0.1667, 0.1667, 0.1288], ["C", 0.3333, 0.5, 0.1288], ["C", 0.5, 0.8333, 0.1288], ["C", 0.5, 0.3333, 0.1288], ["C", 0.6667, 0.6667, 0.1288], ["C", 0.8333, 0.0, 0.1288], ["C", 0.6667, 0.1667, 0.1288], ["C", 0.8333, 0.5, 0.1288], ["C", 0.0, 0.8333, 0.1288], ["C", 0.0, 0.3333, 0.1288], ["Si", 0.1667, 0.6667, 0.1718], ["Si", 0.3333, 0.0, 0.1718], ["Si", 0.1667, 0.1667, 0.1718], ["Si", 0.3333, 0.5, 0.1718], ["Si", 0.5, 0.8333, 0.1718], ["Si", 0.5, 0.3333, 0.1718], ["Si", 0.6667, 0.6667, 0.1718], ["Si", 0.8333, 0.0, 0.1718], ["Si", 0.6667, 0.1667, 0.1718], ["Si", 0.8333, 0.5, 0.1718], ["Si", 0.0, 0.8333, 0.1718], ["Si", 0.0, 0.3333, 0.1718], ["C", 1.0, 0.5, 0.1859], ["C", 0.1667, 0.8333, 0.1859], ["C", 0.0, 0.0, 0.1859], ["C", 0.1667, 0.3333, 0.1859], ["C", 0.3333, 0.6667, 0.1859], ["C", 0.3333, 0.1667, 0.1859], ["C", 0.5, 0.5, 0.1859], ["C", 0.6667, 0.8333, 0.1859], ["C", 0.5, 1.0, 0.1859], ["C", 0.6667, 0.3333, 0.1859], ["C", 0.8333, 0.6667, 0.1859], ["C", 0.8333, 0.1667, 0.1859], ["Si", 1.0, 0.5, 0.229], ["Si", 0.1667, 0.8333, 0.229], ["Si", 0.0, 0.0, 0.229], ["Si", 0.1667, 0.3333, 0.229], ["Si", 0.3333, 0.6667, 0.229], ["Si", 0.3333, 0.1667, 0.229], ["Si", 0.5, 0.5, 0.229], ["Si", 0.6667, 0.8333, 0.229], ["Si", 0.5, 1.0, 0.229], ["Si", 0.6667, 0.3333, 0.229], ["Si", 0.8333, 0.6667, 0.229], ["Si", 0.8333, 0.1667, 0.229], ["C", 0.1667, 0.6667, 0.2433], ["C", 0.3333, 0.0, 0.2433], ["C", 0.1667, 0.1667, 0.2433], ["C", 0.3333, 0.5, 0.2433], ["C", 0.5, 0.8333, 0.2433], ["C", 0.5, 0.3333, 0.2433], ["C", 0.6667, 0.6667, 0.2433], ["C", 0.8333, 0.0, 0.2433], ["C", 0.6667, 0.1667, 0.2433], ["C", 0.8333, 0.5, 0.2433], ["C", 0.0, 0.8333, 0.2433], ["C", 0.0, 0.3333, 0.2433], ["H", 0.1667, 0.6667, 0.2677], ["H", 0.3333, 0.0, 0.2677], ["H", 0.1667, 0.1667, 0.2677], ["H", 0.3333, 0.5, 0.2677], ["H", 0.5, 0.8333, 0.2677], ["H", 0.5, 0.3333, 0.2677], ["H", 0.6667, 0.6667, 0.2677], ["H", 0.8333, 0.0, 0.2677], ["H", 0.6667, 0.1667, 0.2677], ["H", 0.8333, 0.5, 0.2677], ["H", 0.0, 0.8333, 0.2677], ["H", 0.0, 0.3333, 0.2677], ["O", 0.4485, 0.5862, 0.7674], ["Be", 0.7123, 0.5387, 0.8161], ["Ta", 0.966, 0.3369, 0.9327], ["O", 0.3005, 0.1558, 0.9612], ["Be", 0.8721, 0.8187, 0.9465], ["O", 0.974, 0.9652, 0.962], ["Be", 0.6843, 0.5233, 0.954], ["O", 0.1979, 0.8261, 0.7539], ["O", 0.6579, 0.508, 0.9183], ["Be", 0.1298, 0.9316, 0.8226], ["O", 0.0344, 0.5118, 0.9637], ["Be", 0.8623, 0.1311, 0.6971], ["O", 0.3204, 0.7266, 0.7881], ["O", 0.3824, 0.986, 0.8608], ["O", 0.0375, 0.0081, 0.6599], ["O", 0.6184, 0.3091, 0.6608], ["Be", 0.1542, 0.3104, 0.7189], ["O", 0.8208, 0.8508, 0.7648], ["O", 0.3463, 0.296, 0.8631], ["Be", 0.1839, 0.7287, 0.7824], ["O", 0.2609, 0.699, 0.8513], ["Be", 0.2206, 0.2901, 0.8445], ["Be", 0.3767, 0.2595, 0.7068], ["O", 0.0678, 0.6409, 0.8905], ["O", 0.3683, 0.8146, 0.7111], ["Be", 0.697, 0.1299, 0.8203], ["Be", 0.4749, 0.1573, 0.6734], ["Be", 0.9628, 0.3049, 0.8381], ["Ta", 0.6578, 0.5294, 0.6894], ["Be", 0.804, 0.9122, 0.8979], ["O", 0.4862, 0.2088, 0.8345], ["O", 0.511, 0.9739, 0.9613], ["Be", 0.461, 0.7359, 0.7743], ["Be", 0.8547, 0.8612, 0.8007], ["O", 0.841, 0.7051, 0.8141], ["Be", 0.7739, 0.959, 0.7531], ["O", 0.5477, 0.4786, 0.8152], ["Be", 0.0662, 0.887, 0.6762], ["Ta", 0.5201, 0.8265, 0.9337], ["O", 0.3277, 0.1738, 0.6581], ["O", 0.2311, 0.5112, 0.7215], ["Be", 0.9192, 0.7244, 0.8469], ["O", 0.0337, 0.9876, 0.8073], ["O", 0.8555, 0.1742, 0.6619], ["O", 0.0465, 0.6416, 0.7997], ["O", 0.4336, 0.1511, 0.7081], ["Be", 0.8214, 0.7453, 0.7423], ["O", 0.833, 0.6515, 0.66], ["O", 0.5284, 0.5166, 0.6583], ["Be", 0.3505, 0.888, 0.7382], ["Be", 0.1147, 0.5771, 0.8621], ["Be", 0.0513, 0.457, 0.7264], ["O", 0.0772, 0.6153, 0.71], ["Be", 0.2479, 0.6508, 0.7025], ["Be", 0.7068, 0.3222, 0.7813], ["O", 0.5613, 0.2402, 0.9028], ["Be", 0.6104, 0.8714, 0.8097], ["Be", 0.1757, 0.1706, 0.6695], ["Be", 0.5007, 0.502, 0.9283], ["O", 0.9937, 0.4662, 0.6602], ["Be", 0.2401, 0.0021, 0.9437], ["O", 0.7248, 0.7106, 0.7112], ["Be", 0.5722, 0.024, 0.7788], ["O", 0.9051, 0.667, 0.7515], ["O", 0.9673, 0.4588, 0.8507], ["O", 0.3281, 0.6933, 0.6628], ["O", 0.6484, 0.8161, 0.9642], ["Be", 0.8225, 0.0219, 0.8449], ["O", 0.3496, 0.8129, 0.9119], ["O", 0.7205, 0.1858, 0.7866], ["O", 0.6675, 0.9234, 0.9068], ["Ta", 0.2276, 0.8276, 0.8834], ["O", 0.9306, 0.1327, 0.7683], ["O", 0.9192, 0.3885, 0.7486], ["Be", 0.7244, 0.8491, 0.6952], ["O", 0.9933, 0.3566, 0.8036], ["O", 0.9869, 0.206, 0.9109], ["O", 0.825, 0.6698, 0.9645], ["O", 0.68, 0.3682, 0.961], ["O", 0.0815, 0.8428, 0.8524], ["O", 0.6757, 0.8378, 0.6623], ["O", 0.7637, 0.9167, 0.8191], ["Be", 0.2568, 0.2707, 0.947], ["O", 0.4774, 0.0051, 0.6611], ["Be", 0.434, 0.322, 0.8264], ["O", 0.4645, 0.6291, 0.9177], ["O", 0.9022, 0.0027, 0.8717], ["Be", 0.9028, 0.509, 0.88], ["O", 0.8247, 0.6001, 0.8698], ["O", 0.1533, 0.3128, 0.9637], ["O", 0.8465, 0.2064, 0.9632], ["O", 0.3419, 0.3673, 0.9207], ["O", 0.1787, 0.8592, 0.9614], ["O", 0.6442, 0.3173, 0.7498], ["O", 0.846, 0.3934, 0.9102], ["Be", 0.796, 0.4089, 0.7347], ["Be", 0.3536, 0.7141, 0.8221], ["Be", 0.1496, 0.0393, 0.7233], ["O", 0.2743, 0.9734, 0.8067], ["O", 0.8269, 0.793, 0.9126], ["Be", 0.1871, 0.5976, 0.9469], ["O", 0.4961, 0.7074, 0.8183], ["O", 0.7879, 0.458, 0.8015], ["O", 0.1522, 0.8301, 0.6595], ["O", 0.2624, 0.2782, 0.8112], ["Be", 0.9024, 0.271, 0.7751], ["O", 0.5307, 0.5077, 0.9644], ["Ta", 0.1132, 0.162, 0.7819], ["Be", 0.3989, 0.8518, 0.6774], ["O", 0.1974, 0.0715, 0.7573], ["O", 0.003, 0.2853, 0.7061], ["O", 0.0841, 0.2795, 0.855], ["Be", 0.055, 0.7464, 0.7317], ["Be", 0.4958, 0.5778, 0.8009], ["Ta", 0.4081, 0.1682, 0.8782], ["O", 0.5428, 0.99, 0.8161], ["Be", 0.5178, 0.1761, 0.7378], ["Be", 0.3093, 0.4924, 0.9157], ["Be", 0.9978, 0.1622, 0.8791], ["Be", 0.6849, 0.3637, 0.9226], ["Be", 0.3173, 0.4882, 0.7484], ["O", 0.6028, 0.8962, 0.7698], ["O", 0.2082, 0.3237, 0.7535], ["O", 0.1478, 0.3048, 0.6581], ["Be", 0.9617, 0.4824, 0.8125], ["O", 0.3307, 0.6746, 0.9641], ["O", 0.8098, 0.1613, 0.8437], ["O", 0.4934, 0.4155, 0.7126], ["O", 0.2544, 0.0116, 0.9064], ["O", 0.2015, 0.1913, 0.7055], ["Be", 0.9519, 0.5445, 0.686], ["O", 0.4489, 0.0328, 0.7577], ["O", 0.801, 0.4755, 0.7029], ["O", 0.7824, 0.9895, 0.7153], ["Be", 0.9077, 0.6337, 0.7866], ["Be", 0.2732, 0.9845, 0.7718], ["Be", 0.7691, 0.6402, 0.8989], ["O", 0.1663, 0.4942, 0.9197], ["Be", 0.0106, 0.3219, 0.6706], ["Be", 0.4211, 0.0333, 0.8258], ["O", 0.0648, 0.885, 0.7112]]}, "definitions": "The barrier for holes is the channel's valence edge less the insulator's, and that for electrons is the insulator's conduction edge less the channel's. By our own rule, the glass's valence edge passes over one filled level for every 20 anions, which in oxides usually puts it 0.2 to 0.7 eV under the highest, and with nitrogen can put it further. Its conduction edge passes over up to as many empty levels that are spread over fewer than ten atoms.", "run_times": ["r²SCAN and HSE06 on the channel's crystal (8 atoms): 8 s on 16 vCPUs (Intel Xeon).", "melt, quench and vibrations of the glass with PET-MAD, 6 runs (139 atoms): 3,179 to 5,063 s each on 4 vCPUs (AMD EPYC).", "r²SCAN relaxation of the glass in the DFT code, 6 runs (139 atoms): 66 to 471 s each on 16 vCPUs (AMD EPYC, Intel Xeon).", "levels of the glass in the DFT code, once with HSE06 and twice with dielectric-dependent PBE0, 6 runs (139 atoms): 142 to 279 s each on 16 vCPUs (AMD EPYC, Intel Xeon).", "melt and quench of the insulator on the channel with PET-MAD, 10 runs (309 atoms): 1,184 to 1,861 s each on 16 vCPUs (AMD EPYC, Intel Xeon).", "r²SCAN relaxation of the stack in the DFT code, 10 runs (405 atoms): 203 to 634 s each on 16 vCPUs (Intel Xeon)."]}